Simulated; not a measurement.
{"material": "amorphous La₅₉Si₃₆Al₅ oxynitride with 21% N", "nominal_atomic_percent": {"Al": 1.98, "La": 23.41, "N": 12.67, "O": 47.66, "Si": 14.28}, "how_its_cells_were_made": "The learned potential PET-MAD-S 1.6 cooled 6 melts of about 100 atoms (starting temperature 3900 to 4100 K) at 85 to 90 K/ps, with its pressure corrected to DFT's, to 45% of their starting temperature, and then to 300 K in a few ps. VASP, in r²SCAN+rVV10 without spin, then relaxed each glass's atoms and volume at 0 K. Springs kept the hot anions from pairing. So fast a quench leaves more disorder than a real glass has, and the composition may really crystallise or unmix.", "cell": "Number 5 of 6. One cell's values scatter about the glass's.", "atoms_in_the_cell": {"Al": 2, "La": 24, "N": 12, "O": 49, "Si": 14}, "structure": {"method": "A learned potential's quench, last relaxed in r²SCAN+rVV10 by our DFT code.", "cubic_cell_side_angstrom": 11.467, "positions_angstrom": {"Al": [[7.33, 9.17, 1.32], [7.65, 8.44, 7.06]], "La": [[3.45, 0.41, 4.94], [5.56, 6.47, 1.24], [6.64, 3.08, 10.94], [7.56, 6.87, 4.24], [11.15, 7.29, 4.56], [1.99, 9.2, 6.94], [10.05, 10.84, 5.39], [2.14, 5.09, 6.39], [4.22, 2.63, 8.27], [10.71, 1.88, 1.32], [4.44, 4.04, 3.73], [4.94, 11.04, 9.24], [0.8, 1.28, 7.38], [1.64, 5.38, 1.42], [5.92, 5.63, 7.66], [3.19, 6.84, 9.65], [1.82, 9.1, 2.25], [7.26, 0.67, 2.83], [10.4, 7.51, 8.57], [3.35, 1.1, 0.91], [0.77, 9.97, 10.52], [9.69, 3.4, 4.71], [9.6, 7.02, 0.73], [8.44, 2.28, 8.08]], "N": [[7.67, 7.63, 8.65], [5.14, 8.82, 10.04], [4.56, 7.87, 3.17], [6.25, 9.85, 7.15], [6.15, 1.18, 7.05], [6.53, 4.95, 3.4], [0.19, 10.84, 1.29], [3.83, 10.72, 2.92], [3.26, 10.59, 11.14], [2.96, 7.87, 0.38], [6.35, 7.47, 6.11], [1.89, 2.66, 5.74]], "O": [[1.36, 2.48, 0.11], [6.99, 10.8, 0.52], [9.04, 10.54, 10.21], [10.89, 9.45, 3.55], [7.57, 7.54, 2.14], [1.52, 8.36, 8.96], [10.38, 0.95, 9.03], [10.2, 1.74, 6.31], [2.73, 2.11, 3.23], [10.81, 10.0, 8.21], [2.02, 2.59, 8.99], [7.64, 3.14, 5.9], [6.13, 2.69, 1.86], [8.87, 3.36, 10.14], [10.84, 8.24, 10.73], [5.63, 1.78, 4.43], [5.75, 6.29, 10.09], [3.67, 4.96, 8.11], [1.99, 4.86, 10.57], [8.64, 1.22, 0.52], [9.14, 9.51, 1.55], [11.33, 3.7, 9.58], [4.11, 9.06, 5.48], [3.14, 11.4, 7.57], [1.78, 4.56, 3.84], [10.64, 4.37, 0.58], [0.99, 10.96, 5.75], [7.7, 11.37, 5.18], [3.83, 6.19, 5.22], [9.66, 0.2, 3.05], [7.43, 8.07, 11.29], [5.27, 9.09, 1.12], [9.78, 5.83, 10.05], [6.4, 3.59, 8.7], [9.61, 5.67, 4.59], [8.5, 11.19, 7.6], [0.1, 2.58, 3.43], [9.18, 8.52, 6.14], [0.25, 7.07, 2.2], [7.52, 4.76, 0.93], [8.53, 2.96, 2.76], [5.07, 3.58, 6.17], [3.87, 4.94, 1.68], [0.54, 6.79, 6.74], [6.57, 9.85, 3.0], [2.06, 8.01, 4.48], [4.13, 7.91, 7.65], [7.2, 0.87, 9.82], [4.58, 1.81, 10.52]], "Si": [[8.01, 0.1, 11.01], [10.34, 10.35, 2.26], [10.11, 4.32, 10.5], [9.67, 11.0, 8.78], [6.56, 7.78, 9.93], [5.21, 8.59, 6.63], [4.08, 9.1, 11.38], [1.56, 2.93, 4.09], [7.24, 3.9, 2.31], [1.36, 3.41, 10.22], [7.02, 11.26, 6.65], [3.67, 7.66, 4.54], [4.98, 9.47, 2.74], [6.18, 2.42, 5.84]]}}, "density": {"method": "The volume that VASP's r²SCAN+rVV10 gave after the learned potential's quench.", "known_error": "It was 4% from the measured density (root mean square) in 45 oxide glasses and dense films.", "g_per_cm3": 5.21}, "thermal_conductivity": {"method": "Calculated by the harmonic theory of Allen and Feldman, in r²SCAN+rVV10 without spin, by our plane-wave PAW DFT code. That relaxed the cell's atoms again at its volume, to 0.003 eV/Å, and found its force constants by perturbation theory, at 500 eV and Γ. They were interpolated to 4×4×4 wavevectors, with the long-ranged forces of the Born charges. A mode's diffusivity sums its couplings to the others by the heat flux, and we gave that sum's delta function a Gaussian's standard deviation of 1 meV, which is four spacings of the lower half of the modes. The modes have Bose–Einstein statistics, and the structure is frozen at every temperature. Anharmonicity, the long free paths of sound waves, any electrons' heat and a film's interfaces are left out.", "known_error": "It usually reads low, and it failed its check on films. For about 55 bulk oxide glasses at room temperature, it gave a median 0.8 of the measured value, and 0.65 to 1.1 for eight in ten. About a quarter of those were measured as diffusivities, which we multiplied by our own heat capacities. For 19 oxide and nitride films the median was 0.8 too, but that range was 0.5 to 1.6, and it predicted the changes between one laboratory's films no better than assuming none. In–Zn and In–Ga–Zn oxides read 0.45 to 0.75, and no oxide of Hf or Zr could be checked. Other temperatures are nearly unchecked, and the cold values can be much lower still, as Si₃N₄'s was at 100 K.", "at_300_k_w_per_m_k": 0.7, "along_x_y_and_z_at_300_k_w_per_m_k": [0.712, 0.636, 0.751], "by_temperature_w_per_m_k": {"100 K": 0.386, "150 K": 0.512, "200 K": 0.599, "250 K": 0.658, "300 K": 0.7, "400 K": 0.752, "500 K": 0.782, "600 K": 0.8}}, "dielectric_response": {"method": "Perturbation theory in r²SCAN+rVV10 by our DFT code, on a shifted 2×2×2 mesh, with the ions' part from the harmonic modes at Γ. One soft mode can dominate that part in a cell.", "known_error": "These weren't themselves checked against measurements. In 356 oxide cells both constants were a median 2% above those of a method in VASP, whose static constant erred by about 25% against measured oxides. That one was 1.6 to 1.8 times too high for five of nine films with much La or Zr, and only 0.4 to 0.6 of the four highest measured constants, those of Nb₂O₅, SrTa₂O₆, LaLuO₃ and a bismuth borate.", "electronic_dielectric_constant": 4.02, "static_dielectric_constant": 22.3, "mean_born_charges_e": {"Al": 2.73, "La": 4.04, "N": -2.69, "O": -2.32, "Si": 3.13}}, "run_times": ["r²SCAN+rVV10 relaxation, perturbation theory with a field and Allen–Feldman sums in our DFT code (101 atoms): 561 s on 16 vCPUs (AMD EPYC)."]}